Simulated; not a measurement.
{"formula": "NaUO2(CO3)", "space_group": "Pmn2_1", "property": "magnetic ground state among collinear orders", "method": {"name": "r²SCAN+U (U = 1 eV on uranium)", "program": "dft", "known_error": "On oxides and halides of Ce and uranium we have tested it on only two measured magnets, which are too few to give its error."}, "notes": ["The moments are spins alone, and a site's is that within a sphere whose radius is about 0.4 of its atom's shortest bond.", "A label such as O2 counts that element's sites, in the structure's order.", "The values with spin–orbit coupling rest on a further run, with no atom moved and the spins started along c. All the others leave it out. A small change in an actinide's spin doesn't show that the coupling matters little.", "The moments on uranium are the spins alone, without the orbital moment, which opposes the spin and is usually as large or larger. The real moments on uranium, and their order, may be quite different, or they may vanish.", "In our tests on UO₂, CeO₂ and CeF₃, the gap in r²SCAN+U was about 1 to 3 eV too narrow (against the measured gaps in Chen and Kaltsoyannis, J. Phys. Chem. C 126, 11426, 2022; Lukens et al., Chemical Science, 2023; and Itoh et al., Journal of Luminescence, 2009).", "With spin–orbit coupling a gap in r²SCAN+U is usually too narrow, so it needn't be nearer the real one than the gap without."], "caution": "Some of these results are doubtful; see the notes after them.", "structure": {"cell": {"a": 4.896, "b": 4.404, "c": 10.684}, "sites": [["Na", "2a", 0, 0.2284, 0], ["U", "2a", 0, 0.7377, 0.256], ["C", "2a", 0, 0.6478, 0.753], ["O", "2a", 0, 0.3568, 0.7746], ["O", "2a", 0, 0.7282, 0.0823], ["O", "2a", 0, 0.7493, 0.4282], ["O", "4b", 0.2319, 0.7755, 0.7427]], "relaxed_in": "r²SCAN+U (U = 1 eV on uranium)", "starting_structure": "a guess, made by putting other elements into another crystal's structure, and relaxing or resizing it with learned potentials"}, "values": {"magnetic_order": "antiferromagnetic", "kind_of_order_is_decided_in_this_method": false, "net_moment_μB_per_formula_unit": 0.0, "site_moments_μB": {"U": [0.74, -0.74], "O2": [0.03, -0.03], "O3": [0.04, -0.04]}, "with_spin_orbit": {"sizes_of_spin_moments_μB": {"U": 0.69}}, "without_it_on_the_same_k_points": {"sizes_of_spin_moments_μB": {"U": 0.74}}, "list_of_orders": [{"order": "the ground state's order (spins opposed in all of the U–U pairs at 4.40 Å, all at 4.90 Å and half at 6.24 Å)", "energy_meV_per_magnetic_atom": -0.3}, {"order": "spins opposed in all of the U–U pairs at 4.40 Å, none at 4.90 Å and all at 6.24 Å", "energy_meV_per_magnetic_atom": -0.3}, {"order": "spins opposed in all of the U–U pairs at 4.40 Å, none at 4.90 Å and half at 6.24 Å", "energy_meV_per_magnetic_atom": -0.3}, {"order": "spins opposed in all of the U–U pairs at 4.40 Å, none at 4.90 Å and none at 6.24 Å", "energy_meV_per_magnetic_atom": -0.3}, {"order": "parallel spins", "energy_meV_per_magnetic_atom": 0}]}, "ground_state": {"method": "r²SCAN+U", "program": "dft", "energy_above_hull_meV_per_atom": 34}, "notes_on_the_results": {"notes": ["By their coarse meshes of k-points, the list's energies can be several meV off.", "The lowest orders that were compared lie within 1 meV per magnetic atom of each other, so in this method the crystal would order only below about 10 K, if at all, unless other pairs of spins couple more strongly.", "The magnetic order is undecided, since the lowest states are too close to rank with confidence. One of them has a net moment of 1.0 μB per formula unit, and the values are for another. Spins are opposed in all of the U–U pairs at 4.40 Å and in all at 4.90 Å. The spins form alternating (110) layers, 3.3 Å apart.", "This is the lowest state found from nine collinear starts. The list's distances and energies, per U, are from rougher runs with fewer k-points, on the structure relaxed from parallel spins. With the full k-points, and relaxed only where that promised a gain, this state lies 0.4 meV per U below parallel spins. Relaxing this order promised next to no gain, so its structure is the one to which the parallel start relaxed. The gap depends on the order: in r²SCAN+U and on the same k-points, another state, with a net moment of 1.0 μB per formula unit, has a gap that is 0.14 eV narrower. The list leaves out further states, from −0.1 up.", "The electrons with a U may settle in several states, and this is the lowest that a search found in this cell."]}}